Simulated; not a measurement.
{"formula": "TiPd2Au6", "space_group": "C2/m", "property": "optical response and colour of a metal", "method": {"name": "r²SCAN", "program": "dft", "known_error": "In our tests on 21 metals, its reflectance near 633 nm missed the measured one by 4 percentage points in the median, but by 19 to 28 in copper, TiN and AuAl₂, and in an earlier test by 38 in VN."}, "notes": ["The spectrum is that of independent particles, without local fields or spin–orbit coupling. The free electrons' damping isn't calculated, but taken as 0.1 eV. The transitions between bands are smeared by 0.1 eV, and their lifetimes, which would smooth peaks and dips, are left out.", "A reflectance is a flat surface's at normal incidence, and the colour is that of its mirror reflection in daylight. They and ε are means over polarisations. The film is free-standing and has that mean ε, and the sunlight is AM1.5G. The sphere is far smaller than the wavelength, and a value for a range is a mean over photon energy.", "r²SCAN puts the filled d bands of Au too high, so any transitions from them begin too low, in a true metal by some tenths of an eV.", "The lowest plasmon is taken as the first energy at which ε₁ rises through zero with an ε₂ under 2, or under 5 if that zero is sharp."], "structure": {"cell": {"a": 12.395, "b": 3.923, "c": 6.504, "beta": 108.63}, "sites": [["Ti", "2a", 0, 0, 0], ["Pd", "4i", 0.4496, 0, 0.6818], ["Au", "4i", 0.1084, 0, 0.6711], ["Au", "4i", 0.219, 0, 0.334], ["Au", "4i", 0.3387, 0, 0.9941]], "relaxed_in": "r²SCAN", "starting_structure": "a calculated one from the Alexandria database"}, "values": {"unscreened_plasma_energy_of_free_electrons_eV": 3.85, "least_unscreened_plasma_energy_over_polarisations_eV": 3.78, "polarisation_of_plasmon_and_onset": "none, as they are those of the mean ε", "lowest_plasmon_eV": null, "interband_onset_eV": null, "reflectance_percent": {"450 nm": 64, "550 nm": 70, "633 nm": 67, "650 nm": 67}, "permittivity_at_633_nm": {"ε1": -6.3, "ε2": 42}, "interband_ε2": {"0.5 eV": 65, "0.75 eV": 42, "1 eV": 35, "1.25 eV": 32, "1.5 eV": 37, "2 eV": 40, "3 eV": 13, "5 eV": 5.7}, "plasmonic_quality_−ε1/ε2_at_633_nm": 0.15, "colour_CIELAB": {"L*": 87, "a*": -3, "b*": 4, "C*": 5}, "sunlight_absorbed_by_an_opaque_piece_percent": 36, "daylight_through_a_10_nm_film_percent": 13, "width_of_hyperbolic_range_eV": 0.0, "absorption_of_a_small_sphere_in_water_um2_per_um3": {"400 to 700 nm": 13, "700 to 1350 nm": 3.4}, "mean_interband_ε2_from_800_to_2500_nm": 39}, "ground_state": {"method": "r²SCAN", "program": "dft", "energy_above_hull_meV_per_atom": 9, "magnetic_order": "none"}, "notes_on_the_results": {"notes": ["The free electrons' plasma energy is 3.85 eV (4.0 at 20° from a, 3.8 at 39° from c and 3.8 along b). The mean ε₁ first rises through zero at 0.90 eV, but with an ε₂ of 39 that is too damped to count as a plasmon. The mean ε has no plasmon up to 24 eV.", "Up to 8 eV, the mean ε₂ of the transitions between bands has a local peak of 43 at 1.8 eV. It is already over 1 at 0.3 eV, the lowest energy that is looked at, so no onset is given.", "At 633 nm, depending on the polarisation, the reflectance runs from 66 to 69%, a contrast of 3 points.", "The absorption of a small sphere of it in water has no strong, clear peak between 0.5 and 5 eV, but rises to 86 μm² per μm³ by 5 eV. The sphere's plasmon needs ε₁ near −3.5 and a small ε₂.", "From 1.31 eV to 1.92 eV, ε₁ is negative for one polarisation and positive for another, and that is the widest of several such stretches. But to count as hyperbolic it has to be larger in size than ε₂ in both, and no such range is 0.05 eV wide. Within that stretch it comes nearest at 1.77 eV, where ε is −8.5 + 35i at 6° from a and 13 + 52i nearly perpendicular to the ab plane."]}, "run_times": {"this_property": ["r²SCAN single point with independent-particle optics (9 atoms, 432 k-points, 142 bands, k·p interpolation between the k-points): 3.1 min on 4 vCPUs (AMD EPYC)."]}}